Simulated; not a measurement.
{"formula": "Mg3IrPt2", "space_group": "Cmmm", "property": "relaxed structure and formation energy", "method": {"name": "r²SCAN", "program": "our DFT code", "known_error": "On alloys and other crystals with few anions or none in our tests, it missed measured formation enthalpies by 0.05 eV per atom and volumes by 1.5% on average. Its competing phases and elements may have used any of our builds. Put on one zero, their energies agreed within 0.13 meV per atom in nine of ten, but about one magnetic run in fifty ended in another state."}, "notes": ["A learned potential took the relaxation's first steps, and DFT finished it. No distortion of lower symmetry was looked for, except any that an order of spins or orbitals brings, so the crystal may be unstable against one.", "The values with spin–orbit coupling rest on a further run, with no atom moved. All the others leave it out. In our tests on six compounds, our DFT code and VASP differed by 0.01 eV per atom on average in the coupling's effect on the formation energy.", "The hull is built from a list of measured and predicted phases of these elements, in the same method. Most of those were relaxed by a learned potential and then loosely by DFT, which in a few left the potential's cell as it was.", "In our tests the cohesive energies of 22 transition metals missed by 0.4 eV per atom on average, and a compound carries its elements' errors in proportion.", "The states at the Fermi level are averaged over about 0.1 eV.", "A label such as Mg1 counts that element's sites, in the structure's order.", "The formation energy is relative to hcp Mg, fcc Ir and fcc Pt.", "Our list of phases has no other structure of this formula, so none was compared."], "values": {"formation_energy_eV_per_atom": -0.724, "energy_above_hull_meV_per_atom": 18, "cohesive_energy_eV_per_atom": 4.66, "band_gap_eV": 0.0, "states_at_fermi_level_per_eV_per_atom": 0.2, "unenhanced_sommerfeld_coefficient_mJ_per_K2_per_mol_of_atoms": 0.48, "density_g_per_cm3": 12.01, "volume_Å3_per_atom": 15.11, "magnetic_order": "none", "formation_energy_with_spin_orbit_eV_per_atom": -0.687, "band_gap_with_spin_orbit_eV": 0.0, "states_at_fermi_level_with_spin_orbit_per_eV_per_atom": 0.21, "dimensions_of_bonding": 3, "is_polar": false, "nearest_neighbours_Å": {"Mg–Ir": 2.67, "Mg–Pt": 2.68}, "neighbours": {"Mg1": "2 Ir at 2.68 Å, 6 Pt (2 at 2.68, 2 at 2.70 and 2 at 2.72 Å) and 6 Mg (1 at 3.04, 4 at 3.13 and 1 at 3.17 Å)", "Mg2": "3 Ir (1 at 2.67 and 2 at 2.68 Å), 5 Pt (1 at 2.69, 3 at 2.72 and 1 at 2.73 Å) and 6 Mg at 3.04 to 3.17 Å", "Ir": "8 Mg (2 at 2.67 and 6 at 2.68 Å), 4 Pt (2 at 3.10 and 2 at 3.12 Å) and 2 Ir at 3.12 Å", "Pt1": "8 Mg (4 at 2.68 and 4 at 2.69 Å), 2 Pt at 3.10 Å and 4 Ir at 3.12 Å", "Pt2": "8 Mg (4 at 2.72 and 4 at 2.73 Å) and 6 Pt (2 at 3.10 and 4 at 3.11 Å)", "Pt3": "8 Mg (2 at 2.70 and 6 at 2.72 Å), 2 Ir at 3.10 Å and 4 Pt (2 at 3.11 and 2 at 3.14 Å)"}, "lowest_mixture_of_other_formulas": [{"formula": "MgPt", "space_group": "P4/mmm", "share_of_atoms": 0.667, "formation_energy_eV_per_atom": -0.912, "structure_is_by_analogy": true}, {"formula": "MgIr", "space_group": "Cmce", "share_of_atoms": 0.333, "formation_energy_eV_per_atom": -0.401, "structure_is_from": "the Materials Project"}], "energy_above_that_mixture_meV_per_atom": 18}, "structure": {"cell": {"a": 4.412, "b": 13.236, "c": 6.208}, "sites": [["Mg", "4k", 0, 0, 0.2448], ["Mg", "8n", 0, 0.3321, 0.2446], ["Ir", "4i", 0, 0.1664, 0], ["Pt", "2b", 0.5, 0, 0], ["Pt", "2c", 0.5, 0, 0.5], ["Pt", "4j", 0, 0.1655, 0.5]], "relaxed_in": "r²SCAN", "before_relaxation": {"source": "a guess, made by putting other elements into another crystal's structure, and relaxing or resizing it with learned potentials", "space_group": "Cmmm", "cell": {"a": 4.419, "b": 13.257, "c": 6.191}, "sites": [["Mg", "4k", 0, 0, 0.2449], ["Mg", "8n", 0, 0.3321, 0.246], ["Ir", "4i", 0, 0.1674, 0], ["Pt", "2b", 0.5, 0, 0], ["Pt", "2c", 0.5, 0, 0.5], ["Pt", "4j", 0, 0.1648, 0.5]]}}, "notes_on_the_results": {"notes": ["The relaxed crystal is itself among the listed phases, one built by analogy with a form of Mg₃IrPd₂.", "No lower state came from starting with parallel spins."]}, "run_times": {"relaxation_and_ground_state": ["The learned potential PET-MAD, first guess at the structure, which DFT may not use (12 atoms): 9 s on 4 vCPUs (AMD EPYC).", "Our DFT code, r²SCAN single point, 5 runs (12 atoms): from 11 s (200 k-points, light settings) to 26 s (480 k-points) on 4 vCPUs (AMD EPYC), summing to 95 s.", "Our DFT code, r²SCAN relaxation (12 atoms, 192 k-points, 5 steps): 10 s on 16 vCPUs (AMD EPYC).", "Our DFT code, r²SCAN single point with band energies (12 atoms, 270 k-points, bands at 204 k-points): 15 s on 16 vCPUs (AMD EPYC).", "Our DFT code, r²SCAN single point with density of states (12 atoms, 135 k-points, 1,080-point k-mesh for the density of states): 9 s on 16 vCPUs (AMD EPYC).", "Our DFT code, r²SCAN+SOC single point with density of states (12 atoms, 135 k-points, 1,080-point k-mesh for the density of states): 37 s on 16 vCPUs (AMD EPYC).", "Together these used 26 vCPU-minutes."]}}